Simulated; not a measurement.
{"formula": "Sc4Pd2AgAu", "space_group": "R-3m", "property": "plasma frequency and Fermi velocity", "method": {"name": "r²SCAN", "program": "The DFT code and BoltzTraP2 26.3.1", "known_error": "In our tests on 28 metals, its plasma frequencies missed the measured ones by 13% in the median and were mostly too high, most of all in the magnets Fe and FeSn, at 1.7 and 2.6 times the measured."}, "notes": ["BoltzTraP2 interpolated the bands from 1030 irreducible k-points. The sums over the Fermi surface are at 300 K, without spin–orbit coupling. The plasma frequency is Drude's, unscreened. All electrons are taken to have one mean free path λ, which isn't calculated. Correlations that make electrons heavier are left out."], "values": {"plasma_frequency_eV": 5.48, "rms_fermi_velocity_1e5_m_per_s": 5.55, "resistivity_times_mean_free_path_1e-16_ohm_m2": 9.68, "lowest_plasma_frequency_eV": 5.32, "highest_plasma_frequency_eV": 5.56, "resistivity_times_mean_free_path_along_best_axis_1e-16_ohm_m2": 9.41, "resistivity_times_mean_free_path_along_worst_axis_1e-16_ohm_m2": 10.3}, "structure": {"cell": {"a": 4.73, "c": 23.212}, "sites": [["Sc", "6c", 0, 0, 0.126], ["Sc", "6c", 0, 0, 0.376], ["Pd", "6c", 0, 0, 0.2527], ["Ag", "3a", 0, 0, 0], ["Au", "3b", 0, 0, 0.5]], "relaxed_in": "r²SCAN", "starting_structure": "a calculated one from the Alexandria database"}, "ground_state": {"method": "r²SCAN", "program": "dft", "energy_above_hull_meV_per_atom": 23, "magnetic_order": "none"}, "notes_on_the_results": {"notes": ["The plasma frequency is 5.56 eV in the ab plane and 5.32 along c, with a root mean square of 5.48. On their own k-mesh, these sums have 0.70 states per eV and atom at the Fermi level.", "The resistivity times λ is 9.41 × 10⁻¹⁶ Ω m² in the ab plane and 10.3 along c, with a harmonic mean of 9.68."]}, "run_times": {"this_property": ["r²SCAN single point with band energies, 2 runs (8 atoms, 338 k-points): 19 s (bands at 144 k-points) and 20 s (bands at 58 k-points) on 4 vCPUs (AMD EPYC).", "r²SCAN single point with band energies, 5 runs (8 atoms, 338 k-points): from 10 s (bands at 396 k-points) to 22 s (bands at 320 k-points) on 16 vCPUs (AMD EPYC), summing to 82 s.", "BoltzTraP2, band interpolation and Boltzmann transport, 4 runs (8 atoms): from 6 s (7 bands, 58 irreducible k-points) to 12 s (7 bands, 1,030 irreducible k-points) on 4 vCPUs (AMD EPYC), summing to 30 s.", "Together these used 26 vCPU-minutes."]}}